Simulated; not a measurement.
{"subject": "A step of wet etching: the In–N bond of In(OH)₂(H₂O)–NHIn(OH)₂(H₂O), attacked in water by H₃PO₄, with 3 further water molecules", "context": "The cluster is a free molecule that stands for one site of InN, with no lattice to hold it. A metal starts with at most four neighbours here, fewer than it has in many solids, and so may react far more easily than its film. Its levels include its uptake of water, which is taken to be fast, so they aren't like for like with a nonmetal's. It can take up only the case's own few waters, which it shares with any second metal, so it may still have too few. The etchant is met in hot phosphoric acid. Clusters and etchants are crossed systematically, so this needn't be a workable etch, and one step's rate isn't a film's etch rate.", "cluster_smiles": "[OH][In]([OH])(<-[OH2])[NH:2][In:1]([OH])([OH])<-[OH2]", "etchant_smiles": "[OH:3]P(O)(O)=O", "numbered_atoms": "1 is the centre, 2 leaves it, and 3 or an atom like it attacks. Protons on N, O, S and halogens are free to move, so the names are of the starting forms.", "total_charge": 0, "method": {"search": "A learned potential (OrbMol-v2), with a correction for the solvent that we fitted to DFT, searched at random for the complexes, intermediates and saddles, with protons passing directly or by way of the other molecules. It kept only paths on which the named etchant breaks the named bond, though a water may bind the centre too, and which leave the cluster's other bonds whole. So an attack by another of the molecules, on another bond or on a capping group may be faster. It also left out structures with a further bridge to a metal, which can be much lower. Most of that search ran on a quicker network that we taught to copy the potential, which then refined the lowest. A second search tried more of the waters on each metal, and other ways of sharing them and their protons, at the minima and saddles of the likelier paths, and a third did so again at those that then seemed to decide the barrier. DFT converged those that seemed clearly lower, and ωB97M-V chose among them. B3LYP-D4 binds each of a metal's ligands about 10 kJ/mol more weakly than ωB97M-V. That, and its liking for H₃O⁺, were then allowed for in choosing those forms, the paths and the side wells. All structures are closed shells, so no path by way of radicals, or of the solid's own electrons and holes, was searched.", "structures_and_vibrations": "B3LYP-D4 in PySCF, in a C-PCM continuum of water with SMD's radii (but at least 2 Å for metals), then converged the lowest candidates, followed each saddle downhill to both its ends by relaxations in short steps, and gave the vibrations, by differences of its forces. Its basis is def2-SVP on H to F, and def2-TZVP on heavier atoms without the main groups' f functions, with diffuse functions on N, chalcogens and halogens. Every structure, vibration and energy here is from DFT or beyond. ", "energies": "Final energies are single points by PySCF, in the def2-TZVPD basis with density fitting, in SMD's continuum of water at 25 °C, with SMD18's radii for Br and I and at least 2 Å for each metal. Elements past Kr have def2's scalar-relativistic core potentials, and there is no other relativity, no spin–orbit coupling and no counterpoise correction. The second continuum is C-PCM, with 1.2 times the van der Waals radii (1.32 Å for H, and at least 2.4 Å for metals) and no surface tensions. The values in a vacuum are on the same structures. There most ions with two or more negative charges don't bind their last electrons, which only the basis holds in. CCSD(T) is a composite estimate of its basis limit in a vacuum, with ωB97M-V's solvation energy added: Hartree–Fock in quadruple zeta, MP2's correlation extrapolated from triple and quadruple zeta (both by PySCF), and Psi4's DLPNO-CCSD(T) less its local MP2 in triple zeta, with its normal cut-offs, but for a tight one on pairs and looser ones on triples. The bases are jun-cc-pV(n+d)Z for H, B to F and Al to Cl, cc-pwCVnZ for the d block, and aug-cc-pwCVnZ less its highest diffuse shell for the heavier p block, with core potentials from Cu on. The d block's outer cores and the heavier p block's d shells are correlated, and other cores are frozen. On 14 small reactions of ours, the local approximation was 0.014 eV (0.6% of their mean size) from canonical CCSD(T) on average, and at most 0.04 eV (3%), and bound every complex a little too weakly.", "charges_and_bond_orders": "Charges, Wiberg's bond orders (both in intrinsic atomic orbitals) and frontier levels are ωB97M-V's in SMD. Atoms are numbered by their lines in that point's own structure, and angles are in degrees.", "free_energies": "A free energy adds to each method's energy the zero-point and thermal terms of a rigid rotor and harmonic oscillator, with Grimme's free-rotor entropy for soft modes, at 1 mol/L. Each state is the lowest arrangement that was found for it, with no symmetry number or entropy of conformers, so values are for one bond. Changes of conformer and of hydrogen bonds, the moves of protons away from an intermediate's centre or within the reactants' and products' complexes, and a metal's uptake of water are all taken to be fast.", "barriers_and_rates": "The barrier is the largest rise in free energy along the path, from the separate reactants, their complex, or any intermediate that is reached before that rise's top. B3LYP-D4, with estimated thermal terms, judges which minima off the path are so reached. But where such a minimum seemed deep enough to raise the barrier, and its way in lay within about 30 kJ/mol of that top, ωB97M-V at 25 °C settles it for all methods. Every method's barrier is along the path that is lowest by ωB97M-V, which needn't be its own lowest. Rates are Eyring's, with no tunnelling or recrossing. The continuum is that of pure water at 25 °C at every temperature, which is a rough stand-in for a hot or concentrated bath, and its own entropy is counted in the energy. Bringing molecules together costs a gas's entropy here, so a barrier from the separate reactants probably grows too fast with temperature, by roughly 15 kJ/mol in 100 K, and these rates give no reliable activation energy."}, "known_errors": "These calculations missed their check against measurements, in every method. On 31 measured rates of molecules in water, ωB97M-V's barriers are 13 kJ/mol (17%) off on average, which is over a hundredfold in rate. It orders 49 of 53 clearly different pairs of molecules' rates rightly, but its differences are about as far off as the measured ones are large. Against 19 etch rates of Si, Ge and their compounds, each taken as one site's barrier, it's 27 kJ/mol (30%) off, and orders only 16 of 21 clear pairs rightly, so it doesn't predict selectivities. Its 22 activation energies are 30 kJ/mol (51%) too low on average. No molecule tested an oxidation, fluoride's attack on Si, or any bond of Si or Ge but Si–O, and nothing tested HfO₂, ZrO₂, a low-k film or any III–V compound but AlN. For metals, ωB97M-V's barriers are 15 kJ/mol (29%) too low on average for eight exchanges on dissolved Al and Ga. Against nine etch rates of metals' oxides they are 44 (54%) too low, and order only 8 of 14 clear pairs rightly. In our own tests, three new searches in place of the one, with an earlier and less thorough way of following them up, moved 102 barriers by 4 kJ/mol (6%) on average, 13 of them by over 10, and by at most 26. Converging and vibrating the structures again in a triple-zeta basis on every atom moved 21 smaller cases' barriers by 1.2 kJ/mol (1.4%) on average, and by at most 4. The forces leave out the grid's response. Adding it, on a finer grid, moved 34 structures' free energies by 0.3 kJ/mol on average (0.4% of a typical barrier), and by at most 3.", "separate_reactants": {"about": "The zero of every level is the cluster alone at 1 mol/L, and the etchant together with its waters at 1 mol/L, each in the continuum. The cluster's form has NH₂(In)(In) and OH(In) in place of the named form's NH(In)(In) and OH₂(In), since none was found that is clearly lower by ωB97M-V. Its metal has taken up no more water there, so the other levels include any that it then binds.", "cluster": {"centre": "In6", "centre's_charge": 1.61, "centre's_neighbours": [{"atoms": "In6–N5", "group": "NH₂(In), which leaves", "length_ang": 2.187, "bond_order": 0.46, "charge": -1.01, "hydrogen_bonds_accepted": 0}, {"atoms": "In6–O7", "group": "OH", "length_ang": 2.103, "bond_order": 0.48, "charge": -0.92, "hydrogen_bonds_accepted": 1, "angle_from_the_leaving_atom": 97}, {"atoms": "In6–O8", "group": "OH", "length_ang": 2.077, "bond_order": 0.54, "charge": -0.97, "hydrogen_bonds_accepted": 1, "angle_from_the_leaving_atom": 99}, {"atoms": "In6–O9", "group": "OH", "length_ang": 2.053, "bond_order": 0.62, "charge": -0.98, "hydrogen_bonds_accepted": 0, "angle_from_the_leaving_atom": 119}], "highest_filled_eV": -10.499, "lowest_empty_eV": -0.056}, "etchant_with_its_waters": {"molecules": "H₃PO₄ + 3 H₂O", "highest_filled_eV": -11.023, "imaginary_modes_counted_as_real_per_cm": ["14i"]}}, "mechanism": "binding first: the metal takes a new group, beside its waters or in place of one, and the bond breaks afterwards", "lowest_path_found": [{"point": "the reactants' complex", "molecules": "In₂H₁₇NO₉²⁺ + HPO₄²⁻", "free_energy_at_25_C_kJ_per_mol": {"ωB97M-V": -80.1, "PBE0-D3(BJ)": -72.7, "r²SCAN-D4": -93.2, "LC-ωPBE-D3(BJ)": -76.7, "ωB97M-V in C-PCM": -83.9}, "energy_without_thermal_terms_by_ωB97M-V_kJ_per_mol": -161.9, "centre": "In6", "centre's_charge": 1.57, "centre's_neighbours": [{"atoms": "In6–N5", "group": "NH₂(In), which leaves", "length_ang": 2.177, "bond_order": 0.47, "charge": -0.99, "hydrogen_bonds_accepted": 0}, {"atoms": "In6–O7", "group": "OH₂", "length_ang": 2.245, "bond_order": 0.3, "charge": -0.76, "hydrogen_bonds_accepted": 0, "angle_from_the_leaving_atom": 92}, {"atoms": "In6–O8", "group": "OH", "length_ang": 2.071, "bond_order": 0.57, "charge": -1.0, "hydrogen_bonds_accepted": 0, "angle_from_the_leaving_atom": 173}, {"atoms": "In6–O9", "group": "OH₂", "length_ang": 2.308, "bond_order": 0.26, "charge": -0.76, "hydrogen_bonds_accepted": 0, "angle_from_the_leaving_atom": 86}, {"atoms": "In6–O15", "group": "OH₂", "length_ang": 2.333, "bond_order": 0.24, "charge": -0.72, "hydrogen_bonds_accepted": 0, "angle_from_the_leaving_atom": 89}, {"atoms": "In6–O17", "group": "OH₂", "length_ang": 2.269, "bond_order": 0.29, "charge": -0.76, "hydrogen_bonds_accepted": 0, "angle_from_the_leaving_atom": 90}], "imaginary_modes_counted_as_real_per_cm": ["39i"]}, {"point": "saddle 1", "what": "Between the two ends of its descents, In6–O14 forms.", "unstable_mode_per_cm": "71i", "that_mode_mostly_changes": ["In6–O14"], "free_energy_at_25_C_kJ_per_mol": {"ωB97M-V": -72.8, "PBE0-D3(BJ)": -60.7, "r²SCAN-D4": -84.8, "LC-ωPBE-D3(BJ)": -66.3, "ωB97M-V in C-PCM": -84.4}, "energy_without_thermal_terms_by_ωB97M-V_kJ_per_mol": -156.8, "centre": "In6", "centre's_charge": 1.56, "centre's_neighbours": [{"atoms": "In6–N5", "group": "NH₂(In), which leaves", "length_ang": 2.185, "bond_order": 0.47, "charge": -0.99, "hydrogen_bonds_accepted": 0}, {"atoms": "In6–O8", "group": "OH", "length_ang": 2.076, "bond_order": 0.58, "charge": -1.0, "hydrogen_bonds_accepted": 0, "angle_from_the_leaving_atom": 115}, {"atoms": "In6–O9", "group": "OH", "length_ang": 2.143, "bond_order": 0.43, "charge": -0.91, "hydrogen_bonds_accepted": 2, "angle_from_the_leaving_atom": 95}, {"atoms": "In6–O14", "group": "O(P)", "length_ang": 2.813, "bond_order": 0.11, "charge": -1.02, "hydrogen_bonds_accepted": 2, "angle_from_the_leaving_atom": 79}, {"atoms": "In6–O15", "group": "OH₂", "length_ang": 2.275, "bond_order": 0.27, "charge": -0.74, "hydrogen_bonds_accepted": 0, "angle_from_the_leaving_atom": 138}, {"atoms": "In6–O17", "group": "OH₂", "length_ang": 2.271, "bond_order": 0.29, "charge": -0.75, "hydrogen_bonds_accepted": 0, "angle_from_the_leaving_atom": 91}]}, {"point": "intermediate 1", "what": "an intermediate with the bond whole, and a new group other than water on the metal", "molecules": "In₂H₁₆PNO₁₂ + H₂O", "free_energy_at_25_C_kJ_per_mol": {"ωB97M-V": -113.0, "PBE0-D3(BJ)": -102.7, "r²SCAN-D4": -123.3, "LC-ωPBE-D3(BJ)": -110.4, "ωB97M-V in C-PCM": -127.3}, "energy_without_thermal_terms_by_ωB97M-V_kJ_per_mol": -196.1, "centre": "In6", "centre's_charge": 1.55, "centre's_neighbours": [{"atoms": "In6–N5", "group": "NH₂(In), which leaves", "length_ang": 2.193, "bond_order": 0.45, "charge": -1.0, "hydrogen_bonds_accepted": 0}, {"atoms": "In6–O8", "group": "OH", "length_ang": 2.116, "bond_order": 0.48, "charge": -0.94, "hydrogen_bonds_accepted": 1, "angle_from_the_leaving_atom": 92}, {"atoms": "In6–O9", "group": "OH₂", "length_ang": 2.243, "bond_order": 0.31, "charge": -0.73, "hydrogen_bonds_accepted": 0, "angle_from_the_leaving_atom": 166}, {"atoms": "In6–O14", "group": "O(P)", "length_ang": 2.142, "bond_order": 0.4, "charge": -1.04, "hydrogen_bonds_accepted": 0, "angle_from_the_leaving_atom": 99}, {"atoms": "In6–O15", "group": "OH₂", "length_ang": 2.317, "bond_order": 0.25, "charge": -0.71, "hydrogen_bonds_accepted": 0, "angle_from_the_leaving_atom": 89}, {"atoms": "In6–O16", "group": "OH₂", "length_ang": 2.29, "bond_order": 0.27, "charge": -0.74, "hydrogen_bonds_accepted": 0, "angle_from_the_leaving_atom": 86}]}, {"point": "saddle 2", "what": "Between the two ends of its descents, In6–N5 breaks and H21 moves from O9 to N5.", "unstable_mode_per_cm": "157i", "that_mode_mostly_changes": ["N5–H21", "N5–In6"], "free_energy_at_25_C_kJ_per_mol": {"ωB97M-V": -36.4, "PBE0-D3(BJ)": -30.2, "r²SCAN-D4": -49.5, "LC-ωPBE-D3(BJ)": -30.0, "ωB97M-V in C-PCM": -44.5}, "energy_without_thermal_terms_by_ωB97M-V_kJ_per_mol": -119.7, "centre": "In6", "centre's_charge": 1.57, "centre's_neighbours": [{"atoms": "In6–N5", "group": "NH₂(In), which leaves", "length_ang": 2.942, "bond_order": 0.13, "charge": -1.01, "hydrogen_bonds_accepted": 1}, {"atoms": "In6–O4", "group": "OH", "length_ang": 2.09, "bond_order": 0.52, "charge": -0.94, "hydrogen_bonds_accepted": 1, "angle_from_the_leaving_atom": 152}, {"atoms": "In6–O8", "group": "OH", "length_ang": 2.079, "bond_order": 0.53, "charge": -0.91, "hydrogen_bonds_accepted": 1, "angle_from_the_leaving_atom": 75}, {"atoms": "In6–O9", "group": "OH₂", "length_ang": 2.286, "bond_order": 0.26, "charge": -0.73, "hydrogen_bonds_accepted": 0, "angle_from_the_leaving_atom": 63}, {"atoms": "In6–O13", "group": "O(P)", "length_ang": 2.091, "bond_order": 0.45, "charge": -1.02, "hydrogen_bonds_accepted": 0, "angle_from_the_leaving_atom": 72}, {"atoms": "In6–O16", "group": "OH₂", "length_ang": 2.309, "bond_order": 0.26, "charge": -0.74, "hydrogen_bonds_accepted": 0, "angle_from_the_leaving_atom": 115}], "other_changing_bonds": [{"atoms": "N5–H21", "length_ang": 1.88, "bond_order": 0.08}]}, {"point": "the products' complex", "molecules": "InH₁₀PO₉ + InH₈NO₄", "free_energy_at_25_C_kJ_per_mol": {"ωB97M-V": -124.5, "PBE0-D3(BJ)": -110.0, "r²SCAN-D4": -139.9, "LC-ωPBE-D3(BJ)": -121.4, "ωB97M-V in C-PCM": -141.2}, "energy_without_thermal_terms_by_ωB97M-V_kJ_per_mol": -201.5, "centre": "In6", "centre's_charge": 1.58, "centre's_neighbours": [{"atoms": "In6–N5", "group": "NH₃(In), which leaves", "length_ang": 4.544, "bond_order": 0, "charge": -0.8, "hydrogen_bonds_accepted": 0}, {"atoms": "In6–O7", "group": "OH₂", "length_ang": 2.204, "bond_order": 0.33, "charge": -0.77, "hydrogen_bonds_accepted": 0}, {"atoms": "In6–O8", "group": "OH", "length_ang": 2.075, "bond_order": 0.57, "charge": -1.0, "hydrogen_bonds_accepted": 0}, {"atoms": "In6–O9", "group": "OH₂", "length_ang": 2.269, "bond_order": 0.28, "charge": -0.75, "hydrogen_bonds_accepted": 0}, {"atoms": "In6–O10", "group": "O(P)", "length_ang": 2.163, "bond_order": 0.38, "charge": -1.0, "hydrogen_bonds_accepted": 0}, {"atoms": "In6–O15", "group": "OH₂", "length_ang": 2.213, "bond_order": 0.32, "charge": -0.76, "hydrogen_bonds_accepted": 0}, {"atoms": "In6–O16", "group": "OH₂", "length_ang": 2.31, "bond_order": 0.26, "charge": -0.73, "hydrogen_bonds_accepted": 0}]}], "barrier": {"at_25_C_kJ_per_mol": {"ωB97M-V": 76.6, "PBE0-D3(BJ)": 72.5, "r²SCAN-D4": 73.8, "LC-ωPBE-D3(BJ)": 80.4, "ωB97M-V in C-PCM": 82.7}, "range_over_the_methods_kJ_per_mol": 10.2, "that_range_as_percent_of_ωB97M-V's_barrier": 13, "by_ωB97M-V_it_runs": "from intermediate 1 to saddle 2", "its_parts_by_ωB97M-V_kJ_per_mol": {"energy_in_a_vacuum": 57.9, "the_continuum": 18.4, "zero_point_energy": -1.9, "thermal_enthalpy": -2.0, "minus_T_times_entropy": 4.2}, "the_same_rise_by_the_structures'_B3LYP-D4_kJ_per_mol": 74.8}, "rates": [{"celsius": 25, "barrier_by_ωB97M-V_kJ_per_mol": 76.6, "log10_of_the_rate_per_second_with_1_mol_per_L_of_etchant": {"ωB97M-V": -0.6, "PBE0-D3(BJ)": 0.1, "r²SCAN-D4": -0.1, "LC-ωPBE-D3(BJ)": -1.3, "ωB97M-V in C-PCM": -1.7}}, {"celsius": 80, "barrier_by_ωB97M-V_kJ_per_mol": 77.3, "log10_of_the_rate_per_second_with_1_mol_per_L_of_etchant": {"ωB97M-V": 1.4, "PBE0-D3(BJ)": 2.0, "r²SCAN-D4": 1.8, "LC-ωPBE-D3(BJ)": 0.9, "ωB97M-V in C-PCM": 0.5}}, {"celsius": 160, "barrier_by_ωB97M-V_kJ_per_mol": 78.5, "log10_of_the_rate_per_second_with_1_mol_per_L_of_etchant": {"ωB97M-V": 3.5, "PBE0-D3(BJ)": 4.0, "r²SCAN-D4": 3.8, "LC-ωPBE-D3(BJ)": 3.0, "ωB97M-V in C-PCM": 2.8}}], "another_path": {"mechanism": "binding first: the metal takes a new group, beside its waters or in place of one, and the bond breaks afterwards", "points": ["the reactants' complex", "saddle 1", "intermediate 1", {"point": "saddle 3", "what": "Between the two ends of its descents, In6–O14 forms.", "unstable_mode_per_cm": "44i", "that_mode_mostly_changes": ["In6–O14"], "free_energy_at_25_C_kJ_per_mol": {"ωB97M-V": -84.4, "PBE0-D3(BJ)": -66.8, "r²SCAN-D4": -92.4, "LC-ωPBE-D3(BJ)": -74.7, "ωB97M-V in C-PCM": -106.4}, "energy_without_thermal_terms_by_ωB97M-V_kJ_per_mol": -169.6, "centre": "In6", "centre's_charge": 1.53, "centre's_neighbours": [{"atoms": "In6–N5", "group": "NH₂(In), which leaves", "length_ang": 2.212, "bond_order": 0.43, "charge": -0.99, "hydrogen_bonds_accepted": 0}, {"atoms": "In6–O3", "group": "OH", "length_ang": 2.082, "bond_order": 0.56, "charge": -1.01, "hydrogen_bonds_accepted": 0, "angle_from_the_leaving_atom": 108}, {"atoms": "In6–O8", "group": "OH₂", "length_ang": 2.329, "bond_order": 0.24, "charge": -0.71, "hydrogen_bonds_accepted": 0, "angle_from_the_leaving_atom": 167}, {"atoms": "In6–O9", "group": "OH", "length_ang": 2.138, "bond_order": 0.43, "charge": -0.92, "hydrogen_bonds_accepted": 2, "angle_from_the_leaving_atom": 91}, {"atoms": "In6–O13", "group": "O(P)", "length_ang": 2.256, "bond_order": 0.32, "charge": -1.06, "hydrogen_bonds_accepted": 0, "angle_from_the_leaving_atom": 88}, {"atoms": "In6–O14", "group": "O(P)", "length_ang": 2.496, "bond_order": 0.19, "charge": -1.04, "hydrogen_bonds_accepted": 1, "angle_from_the_leaving_atom": 91}]}, {"point": "intermediate 2", "what": "an intermediate with the bond whole, and a new group other than water on the metal", "molecules": "In₂H₁₆PNO₁₂ + H₂O", "free_energy_at_25_C_kJ_per_mol": {"ωB97M-V": -100.7, "PBE0-D3(BJ)": -85.4, "r²SCAN-D4": -111.2, "LC-ωPBE-D3(BJ)": -94.6, "ωB97M-V in C-PCM": -107.7}, "energy_without_thermal_terms_by_ωB97M-V_kJ_per_mol": -179.6, "centre": "In6", "centre's_charge": 1.54, "centre's_neighbours": [{"atoms": "In6–N5", "group": "NH₂(In), which leaves", "length_ang": 2.203, "bond_order": 0.43, "charge": -1.0, "hydrogen_bonds_accepted": 0}, {"atoms": "In6–O7", "group": "OH₂", "length_ang": 2.26, "bond_order": 0.3, "charge": -0.73, "hydrogen_bonds_accepted": 0, "angle_from_the_leaving_atom": 169}, {"atoms": "In6–O8", "group": "OH", "length_ang": 2.113, "bond_order": 0.48, "charge": -0.93, "hydrogen_bonds_accepted": 1, "angle_from_the_leaving_atom": 93}, {"atoms": "In6–O9", "group": "OH₂", "length_ang": 2.299, "bond_order": 0.26, "charge": -0.71, "hydrogen_bonds_accepted": 0, "angle_from_the_leaving_atom": 90}, {"atoms": "In6–O13", "group": "O(P)", "length_ang": 2.21, "bond_order": 0.36, "charge": -1.08, "hydrogen_bonds_accepted": 0, "angle_from_the_leaving_atom": 90}, {"atoms": "In6–O14", "group": "O(P)", "length_ang": 2.239, "bond_order": 0.31, "charge": -1.03, "hydrogen_bonds_accepted": 1, "angle_from_the_leaving_atom": 98}]}, {"point": "saddle 4", "what": "Between the two ends of its descents, In6–N5 breaks and H21 moves from O9 to N5.", "unstable_mode_per_cm": "152i", "that_mode_mostly_changes": ["N5–H21", "N5–In6"], "free_energy_at_25_C_kJ_per_mol": {"ωB97M-V": -33.1, "PBE0-D3(BJ)": -30.1, "r²SCAN-D4": -47.1, "LC-ωPBE-D3(BJ)": -27.0, "ωB97M-V in C-PCM": -49.1}, "energy_without_thermal_terms_by_ωB97M-V_kJ_per_mol": -118.9, "centre": "In6", "centre's_charge": 1.56, "centre's_neighbours": [{"atoms": "In6–N5", "group": "NH₂(In), which leaves", "length_ang": 3.009, "bond_order": 0.11, "charge": -1.01, "hydrogen_bonds_accepted": 1}, {"atoms": "In6–O4", "group": "OH", "length_ang": 2.078, "bond_order": 0.54, "charge": -0.93, "hydrogen_bonds_accepted": 1, "angle_from_the_leaving_atom": 161}, {"atoms": "In6–O8", "group": "OH", "length_ang": 2.097, "bond_order": 0.48, "charge": -0.87, "hydrogen_bonds_accepted": 2, "angle_from_the_leaving_atom": 84}, {"atoms": "In6–O9", "group": "OH₂", "length_ang": 2.228, "bond_order": 0.3, "charge": -0.75, "hydrogen_bonds_accepted": 0, "angle_from_the_leaving_atom": 61}, {"atoms": "In6–O13", "group": "O(P)", "length_ang": 2.201, "bond_order": 0.37, "charge": -1.04, "hydrogen_bonds_accepted": 0, "angle_from_the_leaving_atom": 75}, {"atoms": "In6–O14", "group": "O(P)", "length_ang": 2.254, "bond_order": 0.31, "charge": -1.01, "hydrogen_bonds_accepted": 1, "angle_from_the_leaving_atom": 89}], "other_changing_bonds": [{"atoms": "N5–H21", "length_ang": 1.836, "bond_order": 0.09}]}, "the products' complex"], "barrier_at_25_C_kJ_per_mol": {"ωB97M-V": 79.9, "PBE0-D3(BJ)": 72.6, "r²SCAN-D4": 76.2, "LC-ωPBE-D3(BJ)": 83.4, "ωB97M-V in C-PCM": 78.1}}, "net_reaction": {"about": "That bond's reaction with the neutral reagent, between separate molecules in the continuum with no explicit water, each at 1 mol/L but for water, which is pure. The form of [OH][In]([OH])(<-[OH2])[NH][In]([OH])([OH])<-[OH2] that is used has NH₂(In)(In) and OH(In) in place of the named form's NH(In)(In) and OH₂(In), since none was found that is clearly lower by ωB97M-V. The form of [NH2][In]([OH])([OH])<-[OH2] that is used has NH₃(In) and OH(In) in place of the named form's NH₂(In) and OH₂(In), since none was found that is clearly lower by ωB97M-V. Against eight measured equilibria, ωB97M-V's net reactions are 28 kJ/mol (109%) too favourable for the four in which HF replaces a borate's OH, and 6 (47%) off on average for the rest.", "smiles": "O=P(O)(O)O + [OH][In]([OH])(<-[OH2])[NH][In]([OH])([OH])<-[OH2] >> O=P(O)(O)[O][In]([OH])([OH])<-[OH2] + [NH2][In]([OH])([OH])<-[OH2]", "free_energy_at_25_C_kJ_per_mol": {"ωB97M-V": -49.7, "PBE0-D3(BJ)": -46.3, "r²SCAN-D4": -48.0, "LC-ωPBE-D3(BJ)": -50.5, "CCSD(T)": -50.4, "ωB97M-V in C-PCM": -37.2}, "energy_without_thermal_terms_by_ωB97M-V_kJ_per_mol": -44.4}, "starts_in_the_search": 9864, "series": ["M(OH)₂(H₂O)–NHM(OH)₂(H₂O), in which what changes is the element M", "In(OH)₂(H₂O)–NHIn(OH)₂(H₂O) with each etchant"], "structures_ang": {"the separate cluster": ["O -2.229 1.832 -2.469", "In -0.984 1.252 -0.965", "O -0.206 2.539 0.424", "O -2.220 -0.074 0.320", "N 0.563 -0.207 -1.372", "In 1.303 -1.024 0.517", "O -0.541 -1.756 1.215", "O 1.794 0.762 1.458", "O 2.682 -2.544 0.463", "H -2.648 2.674 -2.230", "H 0.494 2.023 0.883", "H -1.608 -0.803 0.740", "H -2.925 -0.537 -0.162", "H 0.206 -0.956 -1.974", "H -0.545 -1.877 2.176", "H 1.962 0.624 2.402", "H 3.574 -2.164 0.467", "H 1.327 0.236 -1.892"], "the reactants' complex": ["O -0.377 -2.280 -1.416", "In -0.271 -0.268 -2.137", "O -1.164 -0.500 -3.977", "O 1.942 -0.534 -2.183", "N -1.192 0.605 -0.368", "In -1.260 -0.535 1.486", "O -0.381 1.175 2.645", "O -1.588 -1.612 3.224", "O -2.309 -2.180 0.254", "O 3.977 2.296 0.478", "P 2.433 1.764 0.528", "O 1.738 2.622 -0.513", "O 2.475 0.269 0.164", "O 1.932 1.973 1.950", "O -3.368 0.376 1.901", "O 0.419 1.878 -2.577", "O 0.718 -1.523 0.973", "H -0.199 -2.945 -2.097", "H -1.631 -2.395 -0.475", "H 2.255 -0.195 -1.262", "H 2.171 -1.477 -2.207", "H -0.710 1.488 -0.178", "H 0.559 1.485 2.357", "H -0.757 -2.024 3.505", "H -2.425 -2.990 0.775", "H -2.150 0.871 -0.618", "H 4.555 1.830 1.104", "H -1.175 0.350 -4.443", "H -0.322 0.957 3.589", "H -3.987 0.302 1.155", "H -3.814 -0.056 2.649", "H 0.998 1.919 -3.354", "H 0.984 2.185 -1.783", "H 1.400 -0.825 0.724", "H 0.527 -2.005 0.128"], "saddle 1": ["O -1.566 -1.208 2.434", "In -2.051 -0.223 0.396", "O -2.348 0.737 -1.614", "O -0.782 1.544 1.079", "N -0.321 -1.318 -0.329", "In 1.611 -0.964 0.627", "O -3.353 -2.057 -0.211", "O 2.590 -2.666 1.300", "O 0.789 -0.158 2.434", "O -0.296 1.818 -2.675", "P 1.123 1.719 -2.149", "O 1.735 3.200 -2.458", "O 2.002 0.702 -2.865", "O 1.181 1.519 -0.624", "O 3.196 0.667 0.712", "O -3.836 0.522 1.126", "O 2.681 -1.249 -1.356", "H -2.145 -0.879 3.139", "H -3.172 -2.404 -1.101", "H -0.218 1.152 1.797", "H -0.098 1.682 0.352", "H -0.212 -1.132 -1.330", "H -4.306 -1.864 -0.199", "H 3.279 1.042 1.604", "H 1.434 -0.119 3.155", "H -0.521 -2.320 -0.260", "H -1.512 1.176 -2.017", "H -3.031 1.424 -1.579", "H 2.325 -2.845 2.214", "H -0.633 -0.864 2.640", "H 2.615 1.297 0.193", "H -3.666 1.363 1.577", "H 2.675 3.274 -2.226", "H 2.406 -2.075 -1.784", "H 2.426 -0.494 -2.001"], "intermediate 1": ["O -3.533 -2.680 1.396", "In -2.275 -1.180 0.747", "O -3.272 0.602 0.322", "O -1.658 -0.270 2.786", "N -0.234 -1.846 0.580", "In 1.228 -0.212 0.531", "O -2.336 -1.522 -1.542", "O 0.859 0.299 2.552", "O 3.024 1.099 0.234", "O -2.112 1.962 -1.514", "P -0.589 1.522 -1.699", "O 0.115 2.633 -2.449", "O -0.559 0.173 -2.446", "O -0.023 1.332 -0.268", "O 2.891 -1.724 1.098", "O 1.679 -0.879 -1.613", "O 2.662 2.836 -1.695", "H -4.452 -2.375 1.349", "H -3.196 -1.299 -1.930", "H -1.757 -0.903 3.515", "H 3.258 1.600 1.032", "H -0.136 -2.437 -0.249", "H -1.670 -0.879 -1.957", "H 1.051 1.234 2.718", "H 2.891 1.780 -0.503", "H -0.028 -2.448 1.382", "H -2.595 1.424 -0.781", "H -3.325 1.147 1.122", "H -0.666 -0.009 2.769", "H 2.763 -2.104 1.983", "H 3.775 -1.319 1.116", "H 0.860 -0.538 -2.100", "H 2.438 -0.420 -2.008", "H 1.714 2.771 -2.014", "H 3.209 2.628 -2.467"], "saddle 2": ["O -2.277 0.369 1.368", "In -2.079 -1.558 0.330", "O -3.181 -0.385 -1.288", "O 3.338 0.937 -0.085", "N -0.416 -2.099 -0.844", "In 1.574 -0.163 0.128", "O -3.811 -2.547 0.821", "O 1.535 -1.661 1.570", "O 2.215 -1.583 -1.545", "O -1.814 1.675 -2.161", "P -0.625 1.962 -1.273", "O 0.127 3.236 -1.883", "O 0.403 0.803 -1.308", "O -1.019 2.280 0.178", "O 2.573 3.372 -0.857", "O 0.810 1.307 1.737", "O -0.917 -2.122 2.232", "H -1.882 0.340 2.255", "H -1.825 1.148 0.887", "H 3.809 0.996 0.760", "H 1.344 -2.053 -1.502", "H -0.717 -2.010 -1.819", "H -3.613 -3.243 1.466", "H 2.030 -1.359 2.347", "H 2.887 -2.228 -1.264", "H -0.295 -3.105 -0.683", "H -2.663 0.406 -1.655", "H -3.404 -0.939 -2.053", "H 0.076 -1.976 2.026", "H 3.244 3.699 -1.475", "H 2.890 2.462 -0.572", "H 1.514 1.929 1.981", "H 0.120 1.844 1.239", "H -1.014 -3.059 2.464", "H 1.063 3.326 -1.522"], "the products' complex": ["O -3.952 -1.880 0.711", "In -2.113 -0.969 0.311", "O -0.664 -2.506 0.296", "O -1.688 -0.367 2.320", "N -2.645 1.158 -0.144", "In 1.721 0.530 0.949", "O 0.118 1.328 2.235", "O 3.241 0.818 2.332", "O 2.080 2.629 0.166", "O 0.217 0.358 -0.597", "P 0.354 0.852 -2.067", "O 1.001 2.215 -2.146", "O -0.951 0.687 -2.810", "O 1.462 -0.149 -2.751", "O 1.390 -1.608 1.411", "O 3.219 -0.261 -0.621", "O -2.402 -1.264 -1.959", "H -0.662 0.604 2.328", "H 3.026 2.838 0.099", "H -1.380 -1.124 2.840", "H 0.535 -2.008 0.944", "H -2.137 1.797 0.472", "H 0.436 1.524 3.130", "H 3.568 -0.043 2.631", "H 1.722 2.607 -0.782", "H -3.645 1.339 -0.024", "H -2.393 1.396 -1.109", "H -0.438 -2.750 -0.614", "H -4.310 -2.264 -0.103", "H 1.291 -1.776 2.361", "H 1.118 -1.045 -2.906", "H 2.787 -0.298 -1.507", "H 3.992 0.317 -0.726", "H -1.828 -0.560 -2.407", "H -2.068 -2.123 -2.262"], "saddle 3": ["O -1.256 0.088 2.334", "In -1.555 -0.141 0.027", "O 3.405 -1.510 1.571", "O -0.535 1.909 0.045", "N 0.270 -1.301 0.089", "In 2.154 -0.224 0.514", "O -2.749 -2.110 0.137", "O 3.940 1.267 0.619", "O 1.152 1.024 1.932", "O 0.918 0.002 -3.245", "P 2.053 0.447 -2.354", "O 3.108 1.139 -3.367", "O 2.782 -0.689 -1.602", "O 1.659 1.456 -1.264", "O -5.092 -1.068 0.903", "O -3.425 0.770 0.029", "O -1.478 -0.147 -2.232", "H -0.299 0.409 2.397", "H -3.660 -1.922 0.496", "H 0.032 1.882 0.862", "H 0.177 1.844 -0.655", "H 0.377 -1.821 -0.786", "H -2.353 -2.781 0.716", "H 4.782 0.865 0.345", "H 1.746 1.458 2.560", "H 0.149 -2.013 0.815", "H 3.003 -2.391 1.608", "H -5.223 -1.019 1.862", "H 3.771 1.974 -0.028", "H -1.290 -0.763 2.800", "H -4.571 -0.245 0.659", "H -3.356 1.665 0.392", "H 3.916 1.451 -2.926", "H -0.546 -0.070 -2.627", "H -2.005 0.566 -2.627"], "intermediate 2": ["O -3.769 -1.737 1.415", "In -1.859 -1.375 0.722", "O -1.730 -3.715 1.030", "O -1.004 -0.784 2.778", "N 0.227 -1.524 0.189", "In 1.346 0.373 0.135", "O 2.841 2.063 0.006", "O 0.909 0.835 2.150", "O 3.311 -0.803 0.339", "O -1.096 0.359 -2.845", "P 0.063 1.194 -2.297", "O 0.366 2.413 -3.162", "O 1.353 0.321 -2.074", "O -0.245 1.641 -0.800", "O -2.310 -1.458 -1.502", "O -2.303 0.830 0.446", "O 2.431 3.644 -2.062", "H -4.255 -0.900 1.437", "H 2.816 2.624 0.799", "H -0.239 -0.117 2.625", "H 3.267 -1.560 0.947", "H 0.310 -1.981 -0.723", "H 2.694 2.680 -0.780", "H 1.699 0.782 2.709", "H 4.057 -0.260 0.645", "H 0.673 -2.155 0.860", "H -1.212 -4.189 0.358", "H -2.601 -4.146 1.036", "H -1.651 -0.338 3.347", "H -3.255 -1.337 -1.688", "H -1.818 -0.720 -2.029", "H -1.521 1.228 -0.083", "H -2.325 1.305 1.292", "H 1.657 3.210 -2.539", "H 3.175 3.596 -2.681"], "saddle 4": ["O -3.875 -1.710 1.828", "In -2.315 -0.893 0.780", "O -3.484 0.882 -0.054", "O 3.191 0.897 -0.858", "N -1.334 -1.267 -1.041", "In 1.304 0.090 -0.536", "O 2.355 -3.370 -0.331", "O 1.418 -1.249 1.074", "O 1.231 -1.576 -2.014", "O -1.793 2.668 -0.908", "P -0.312 2.415 -0.869", "O 0.401 3.822 -1.071", "O 0.231 1.416 -1.926", "O 0.209 1.785 0.469", "O 3.007 3.526 -1.059", "O -1.453 0.675 2.095", "O -0.827 -2.190 1.938", "H -4.711 -1.351 1.495", "H 2.066 -2.701 0.343", "H 3.828 0.562 -0.208", "H 0.252 -1.691 -1.864", "H -1.796 -0.720 -1.773", "H 1.835 -4.166 -0.144", "H 1.940 -0.863 1.795", "H 1.655 -2.363 -1.572", "H -1.552 -2.246 -1.257", "H -4.035 1.313 0.619", "H -2.843 1.592 -0.386", "H 0.091 -1.871 1.631", "H 3.400 3.929 -0.270", "H 3.130 2.533 -0.943", "H -0.782 1.188 1.534", "H -0.958 0.308 2.846", "H -0.883 -3.130 1.702", "H 1.412 3.753 -1.066"]}, "run_times": ["search by a learned potential (OrbMol-v2) plus a model of solvation (35 atoms): 891 s on 32 vCPUs (AMD EPYC).", "convergence of saddles, with the descents to their ends, by B3LYP-D4 in C-PCM water, in PySCF, 8 runs (35 atoms): 825 to 2,834 s each on 16 vCPUs (AMD EPYC, Intel Xeon).", "relaxation of the lowest candidates by B3LYP-D4 in C-PCM water, in PySCF, 8 runs (35 atoms): 562 to 1,130 s each on 16 vCPUs (AMD EPYC, Intel Xeon).", "search by a learned potential (OrbMol-v2) plus a model of solvation, 12 runs (11 to 35 atoms): 42 to 2,268 s each on 16 vCPUs (AMD EPYC, Intel Xeon).", "vibrations by B3LYP-D4 in C-PCM water, in PySCF, 18 runs (35 atoms): 793 to 1,666 s each on 32 vCPUs (AMD EPYC, Intel Xeon).", "def2-TZVPD single points in PySCF, in four functionals in SMD water, and in ωB97M-V also in C-PCM and a vacuum, 16 runs (35 atoms): 737 to 1,526 s each on 16 vCPUs (AMD EPYC, Intel Xeon).", "relaxation of the lowest candidates by B3LYP-D4 in C-PCM water, in PySCF, 2 runs (15 to 18 atoms): 216 to 247 s each on 8 vCPUs (AMD EPYC).", "vibrations by B3LYP-D4 in C-PCM water, in PySCF, 4 runs (15 to 18 atoms): 212 to 403 s each on 16 vCPUs (AMD EPYC).", "relaxation of the lowest candidates by B3LYP-D4 in C-PCM water, in PySCF, 4 runs (8 to 17 atoms): 66 to 276 s each on 4 vCPUs (AMD EPYC, Intel Xeon).", "def2-TZVPD single points in PySCF, in four functionals in SMD water, and in ωB97M-V also in C-PCM and a vacuum, 6 runs (8 to 18 atoms): 131 to 525 s each on 4 vCPUs (AMD EPYC, Intel Xeon).", "search by a learned potential (OrbMol-v2) plus a model of solvation (8 atoms): 161 s on 4 vCPUs (AMD EPYC).", "vibrations by B3LYP-D4 in C-PCM water, in PySCF, 2 runs (8 to 11 atoms): 79 to 174 s each on 4 vCPUs (AMD EPYC)."]}